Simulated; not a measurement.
{"formula": "Y3AlSe6", "space_group": "Cmc2_1", "property": "spin–orbit splittings at the band edges", "method": {"name": "r²SCAN with spin–orbit coupling", "program": "dft", "known_error": "In our tests on 11 semiconductors with no atom heavier than tellurium, r²SCAN's split-off energies were typically 5% under the measured ones (in Carrier and Wei, arXiv:cond-mat/0403409), while its gaps are usually too narrow, and its spin splittings have had only one test against measurement (Sakano et al., arXiv:1205.3005)."}, "notes": ["The bands, and so the gap, were made self-consistent with spin–orbit coupling, with no atom moved.", "Coordinates of k are in the reciprocal axes of the conventional cell.", "The remaining notes are on the crystal's structure and ground state.", "The gap in r²SCAN+rVV10 is typically 20 to 30% too narrow, by our tests."], "caution": "Some of these results are doubtful; see the notes after them.", "values": {"r²SCAN_gap_without_the_coupling_eV": 2.16, "r²SCAN_gap_with_the_coupling_eV": 2.11, "valence_top_at": "Γ", "conduction_bottom_at": "zone-boundary point k = (0, 1, 0)", "valence_spin_splitting_meV": 0, "valence_spin_splitting_coefficient_α_eV_Å": 0.07, "conduction_spin_splitting_meV": 0, "conduction_spin_splitting_coefficient_α_eV_Å": "under 0.05"}, "structure": {"cell": {"a": 11.152, "b": 13.795, "c": 6.698}, "sites": [["Y", "4a", 0, 0.0969, 0], ["Y", "8b", 0.183, 0.4014, 0.0986], ["Al", "4a", 0, 0.2973, 0.6368], ["Se", "4a", 0, 0.2813, 0.2836], ["Se", "4a", 0, 0.4585, 0.7785], ["Se", "8b", 0.1633, 0.0344, 0.2978], ["Se", "8b", 0.1668, 0.2321, 0.813]], "relaxed_in": "r²SCAN+rVV10", "starting_structure": "a calculated one from the Alexandria database"}, "ground_state": {"method": "r²SCAN+rVV10", "program": "dft", "energy_above_hull_meV_per_atom": 2, "magnetic_order": "none"}, "notes_on_the_results": {"notes": ["Without the coupling, the valence edge at Γ has three levels within 217 meV. With it, the second pair of levels there lies 140 meV lower than the first, and the third 289 meV lower. The closest fit to one threefold level has a split-off energy of 164 meV. That doesn't count as a value, since without the coupling another level lies only 147 meV beyond them, and may be among those pairs.", "Without the coupling, the conduction edge isn't a threefold level that lies clear of the other bands, so it gets no split-off energy.", "Spins at the valence edge: the band's two branches lie within 1 meV of each other. Near Γ they part by 2αk, with a linear coefficient α of 0.07 eV Å along [0 1 0] and next to nothing across it. The spins keep mostly to one axis, along [1 0 0]. Their component along it makes up 95% of their squared length, with each direction of k weighted by its splitting squared. Rashba's pattern makes up 28% of the spins' squared length, with the same weights.", "Spins at the conduction edge: the band's two branches lie within 1 meV of each other. Near the zone-boundary point k = (0, 1, 0) they have no splitting that is linear in k, or one with a coefficient under 0.05 eV Å."]}, "run_times": {"this_property": ["r²SCAN single point (20 atoms, 16 k-points): 18 s on 4 vCPUs (AMD EPYC).", "r²SCAN single point (20 atoms, 90 k-points): 23 s on 16 vCPUs (AMD EPYC).", "r²SCAN single point with band energies, 2 runs (20 atoms, 16 k-points): 20 s (bands at 28 k-points) and 25 s (bands at 47 k-points) on 16 vCPUs (AMD EPYC).", "r²SCAN+SOC single point with band energies (20 atoms, 16 k-points, with a search for the band edges over many further k-points): 2.4 min on 16 vCPUs (AMD EPYC).", "Together these used 57 vCPU-minutes."]}}